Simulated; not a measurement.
{"series": "on several surfaces: BH₃ monomer binds at X–H and loses H as H₂", "what_changes": "the surface", "about": "These values are gathered from the members' own records, and the series may have further members that aren't given here. A pair of members is compared in the methods that have both. The methods disagree on it if two put it in opposite orders, each by more than any stated margin, and it's otherwise too close to tell if one is within that margin. Signs are counted likewise. A percentage is null where the mean size is within the margin. Agreement between methods doesn't show that they're right.", "quantities": [{"quantity": "the barrier from the lowest earlier minimum on the surface to the saddle, in eV", "methods_and_checks": [{"for": ["Si(100)-(2×1), with one H on each dimer atom"], "about": "Plane-wave PAW DFT on slabs in VASP 6.6.1, with no zero-point terms. A learned potential proposed the structures, r²SCAN+rVV10 converged them, and any other method is a single point on those. This sort of step hasn't been checked against measurements. Where 17 of our saddles' energies from the gas were set against experiments, mostly for small molecules on silicon and metals, r²SCAN+rVV10 was off by 0.38 eV on average (70% of their mean size), and too low in 16. On the same structures the error was 0.30 eV (55%) in rev-vdW-DF2, 0.28 eV (51%) in RPBE. These checks, and any counts of repeated searches, are from calculations in our DFT code, another code. On our DFT code's structures for 81 cases, VASP's barriers and energies differed from that code's by a mean 0.016 eV in r²SCAN+rVV10 (1.4% of their mean size), by 0.009 eV or less in HSE06-D3(BJ) and RPBE (under 1%), and by 0.031 eV in rev-vdW-DF2 (3%). In the 38 quickest of 64 cases that were repeated whole, r²SCAN+rVV10's values differed by a median 0.013 eV (1%). But three of those searches ended with another path or site, and had values up to fourfold, or 1.5 eV, apart. RPBE has no dispersion term, so can put a state that dispersion binds, as it does a large adsorbed molecule, far too high. The methods' agreement is therefore also counted without it. A value “on a cluster” is a hybrid's on the slab, corrected to the named method on a cluster that is cut from it, and so isn't independent of that hybrid's."}, {"for": ["hydroxylated monoclinic HfO₂(-111), with 2.3 terminal OH and 2.3 bridging OH per nm²", "hydroxylated α-Al₂O₃(0001), with 15.3 bridging OH per nm²"], "about": "Plane-wave PAW DFT on slabs in VASP 6.6.1, with no zero-point terms. A learned potential proposed the structures, r²SCAN+rVV10 converged them, and any other method is a single point on those. This sort of step missed our check against measurements. Against 4 measured apparent activation energies, of silanes with silica's OH and of water with Al–CH₃, with zero-point terms added, r²SCAN+rVV10 was off by 0.27 eV on average (31% of their mean size), and too low in 2. On the same structures the error was 0.26 eV (30%) in HSE06-D3(BJ), 0.28 eV (33%) in rev-vdW-DF2, 0.48 eV (56%) in RPBE. Of 5 differences over 0.3 eV between those cases, r²SCAN+rVV10 had the right sign in 3, and was off by 0.45 eV (55%) on average. One reference was measured in supercritical CO₂, and one is our slope through two measured rates. No barrier of a metal precursor, or on a nitride, was checked. As a rough test of energies, one molecule's ligand exchanges in r²SCAN+rVV10 released this share of a whole cycle's measured heat, which includes the film's condensation: 72% for Al₂O₃. These checks, and any counts of repeated searches, are from calculations in our DFT code, another code. On our DFT code's structures for 81 cases, VASP's barriers and energies differed from that code's by a mean 0.016 eV in r²SCAN+rVV10 (1.4% of their mean size), by 0.009 eV or less in HSE06-D3(BJ) and RPBE (under 1%), and by 0.031 eV in rev-vdW-DF2 (3%). In the 38 quickest of 64 cases that were repeated whole, r²SCAN+rVV10's values differed by a median 0.013 eV (1%). But three of those searches ended with another path or site, and had values up to fourfold, or 1.5 eV, apart. RPBE has no dispersion term, so can put a state that dispersion binds, as it does a large adsorbed molecule, far too high. The methods' agreement is therefore also counted without it."}, {"for": ["α-cristobalite SiO₂(101) with 4.9 single silanols per nm²", "β-Si₃N₄(0001) with 6.0 NH₂ and 6.0 NH per nm²"], "about": "Plane-wave PAW DFT on slabs in VASP 6.6.1, with no zero-point terms. A learned potential proposed the structures, r²SCAN+rVV10 converged them, and any other method is a single point on those. This sort of step missed our check against measurements. Against 4 measured apparent activation energies, of silanes with silica's OH and of water with Al–CH₃, with zero-point terms added, r²SCAN+rVV10 was off by 0.27 eV on average (31% of their mean size), and too low in 2. On the same structures the error was 0.26 eV (30%) in HSE06-D3(BJ), 0.28 eV (33%) in rev-vdW-DF2, 0.48 eV (56%) in RPBE. Of 5 differences over 0.3 eV between those cases, r²SCAN+rVV10 had the right sign in 3, and was off by 0.45 eV (55%) on average. One reference was measured in supercritical CO₂, and one is our slope through two measured rates. No barrier of a metal precursor, or on a nitride, was checked. As a rough test of energies, one molecule's ligand exchanges in r²SCAN+rVV10 released this share of a whole cycle's measured heat, which includes the film's condensation: 72% for Al₂O₃. These checks, and any counts of repeated searches, are from calculations in our DFT code, another code. On our DFT code's structures for 81 cases, VASP's barriers and energies differed from that code's by a mean 0.016 eV in r²SCAN+rVV10 (1.4% of their mean size), by 0.009 eV or less in HSE06-D3(BJ) and RPBE (under 1%), and by 0.031 eV in rev-vdW-DF2 (3%). In the 38 quickest of 64 cases that were repeated whole, r²SCAN+rVV10's values differed by a median 0.013 eV (1%). But three of those searches ended with another path or site, and had values up to fourfold, or 1.5 eV, apart. RPBE has no dispersion term, so can put a state that dispersion binds, as it does a large adsorbed molecule, far too high. The methods' agreement is therefore also counted without it. A value “on a cluster” is a hybrid's on the slab, corrected to the named method on a cluster that is cut from it, and so isn't independent of that hybrid's."}], "members": [{"member": "Si(100)-(2×1), with one H on each dimer atom", "note": "The path rises with no saddle."}, {"member": "hydroxylated monoclinic HfO₂(-111), with 2.3 terminal OH and 2.3 bridging OH per nm²", "note": "Its own record lists a doubt.", "r²SCAN+rVV10": 0.8, "HSE06-D3(BJ)": 0.89, "rev-vdW-DF2": 0.7, "RPBE": 0.54}, {"member": "hydroxylated α-Al₂O₃(0001), with 15.3 bridging OH per nm²", "r²SCAN+rVV10": 0.81, "HSE06-D3(BJ)": 0.89, "rev-vdW-DF2": 0.77, "RPBE": 0.84}, {"member": "α-cristobalite SiO₂(101) with 4.9 single silanols per nm²", "r²SCAN+rVV10": 0.87, "CCSD(T) on a cluster": 1.07, "HSE06-D3(BJ)": 0.94, "rev-vdW-DF2": 0.8, "RPBE": 0.99, "ωB97M-V on a cluster": 1.05}, {"member": "β-Si₃N₄(0001) with 6.0 NH₂ and 6.0 NH per nm²", "r²SCAN+rVV10": 1.34, "CCSD(T) on a cluster": 1.56, "HSE06-D3(BJ)": 1.39, "rev-vdW-DF2": 1.28, "RPBE": 1.45, "ωB97M-V on a cluster": 1.56}], "agreement": {"margin": 0.03, "all methods but RPBE and CCSD(T) on a cluster and ωB97M-V on a cluster": {"on_each_member's_sign": {"agree": 4, "disagree": 0}, "on_each_pair's_order": {"agree": 4, "disagree": 0, "too_close_to_tell": 2}}, "all methods": {"on_each_member's_sign": {"agree": 4, "disagree": 0}, "on_each_pair's_order": {"agree": 4, "disagree": 0, "too_close_to_tell": 2}}, "HSE06-D3(BJ) against r²SCAN+rVV10": {"on_each_member's_sign": {"agree": 4, "disagree": 0}, "on_each_pair's_order": {"agree": 5, "disagree": 0, "too_close_to_tell": 1}, "mean_difference": 0.0725, "mean_absolute_difference_as_percent_of_the_mean_size": 7.6, "mean_absolute_difference_in_changes_between_members_as_percent_of_their_mean_size": 7.7}, "rev-vdW-DF2 against r²SCAN+rVV10": {"on_each_member's_sign": {"agree": 4, "disagree": 0}, "on_each_pair's_order": {"agree": 4, "disagree": 0, "too_close_to_tell": 2}, "mean_difference": -0.0675, "mean_absolute_difference_as_percent_of_the_mean_size": 7.1, "mean_absolute_difference_in_changes_between_members_as_percent_of_their_mean_size": 11.3}, "RPBE against r²SCAN+rVV10": {"on_each_member's_sign": {"agree": 4, "disagree": 0}, "on_each_pair's_order": {"agree": 5, "disagree": 0, "too_close_to_tell": 1}, "mean_difference": 0.0, "mean_absolute_difference_as_percent_of_the_mean_size": 13.6, "mean_absolute_difference_in_changes_between_members_as_percent_of_their_mean_size": 72.6}, "CCSD(T) on a cluster against r²SCAN+rVV10": {"on_each_member's_sign": {"agree": 2, "disagree": 0}, "on_each_pair's_order": {"agree": 1, "disagree": 0}, "mean_difference": 0.21, "mean_absolute_difference_as_percent_of_the_mean_size": 19.0, "mean_absolute_difference_in_changes_between_members_as_percent_of_their_mean_size": 4.3}, "ωB97M-V on a cluster against r²SCAN+rVV10": {"on_each_member's_sign": {"agree": 2, "disagree": 0}, "on_each_pair's_order": {"agree": 1, "disagree": 0}, "mean_difference": 0.2, "mean_absolute_difference_as_percent_of_the_mean_size": 18.1, "mean_absolute_difference_in_changes_between_members_as_percent_of_their_mean_size": 8.5}}}, {"quantity": "the largest rise on the whole way from the reactants to the products, any desorption included, in eV", "methods_and_checks": [{"for": ["Si(100)-(2×1), with one H on each dimer atom"], "about": "Plane-wave PAW DFT on slabs in VASP 6.6.1, with no zero-point terms. A learned potential proposed the structures, r²SCAN+rVV10 converged them, and any other method is a single point on those. This sort of step hasn't been checked against measurements. Where 17 of our saddles' energies from the gas were set against experiments, mostly for small molecules on silicon and metals, r²SCAN+rVV10 was off by 0.38 eV on average (70% of their mean size), and too low in 16. On the same structures the error was 0.30 eV (55%) in rev-vdW-DF2, 0.28 eV (51%) in RPBE. These checks, and any counts of repeated searches, are from calculations in our DFT code, another code. On our DFT code's structures for 81 cases, VASP's barriers and energies differed from that code's by a mean 0.016 eV in r²SCAN+rVV10 (1.4% of their mean size), by 0.009 eV or less in HSE06-D3(BJ) and RPBE (under 1%), and by 0.031 eV in rev-vdW-DF2 (3%). In the 38 quickest of 64 cases that were repeated whole, r²SCAN+rVV10's values differed by a median 0.013 eV (1%). But three of those searches ended with another path or site, and had values up to fourfold, or 1.5 eV, apart. RPBE has no dispersion term, so can put a state that dispersion binds, as it does a large adsorbed molecule, far too high. The methods' agreement is therefore also counted without it. A value “on a cluster” is a hybrid's on the slab, corrected to the named method on a cluster that is cut from it, and so isn't independent of that hybrid's."}, {"for": ["hydroxylated monoclinic HfO₂(-111), with 2.3 terminal OH and 2.3 bridging OH per nm²", "hydroxylated α-Al₂O₃(0001), with 15.3 bridging OH per nm²"], "about": "Plane-wave PAW DFT on slabs in VASP 6.6.1, with no zero-point terms. A learned potential proposed the structures, r²SCAN+rVV10 converged them, and any other method is a single point on those. This sort of step missed our check against measurements. Against 4 measured apparent activation energies, of silanes with silica's OH and of water with Al–CH₃, with zero-point terms added, r²SCAN+rVV10 was off by 0.27 eV on average (31% of their mean size), and too low in 2. On the same structures the error was 0.26 eV (30%) in HSE06-D3(BJ), 0.28 eV (33%) in rev-vdW-DF2, 0.48 eV (56%) in RPBE. Of 5 differences over 0.3 eV between those cases, r²SCAN+rVV10 had the right sign in 3, and was off by 0.45 eV (55%) on average. One reference was measured in supercritical CO₂, and one is our slope through two measured rates. No barrier of a metal precursor, or on a nitride, was checked. As a rough test of energies, one molecule's ligand exchanges in r²SCAN+rVV10 released this share of a whole cycle's measured heat, which includes the film's condensation: 72% for Al₂O₃. These checks, and any counts of repeated searches, are from calculations in our DFT code, another code. On our DFT code's structures for 81 cases, VASP's barriers and energies differed from that code's by a mean 0.016 eV in r²SCAN+rVV10 (1.4% of their mean size), by 0.009 eV or less in HSE06-D3(BJ) and RPBE (under 1%), and by 0.031 eV in rev-vdW-DF2 (3%). In the 38 quickest of 64 cases that were repeated whole, r²SCAN+rVV10's values differed by a median 0.013 eV (1%). But three of those searches ended with another path or site, and had values up to fourfold, or 1.5 eV, apart. RPBE has no dispersion term, so can put a state that dispersion binds, as it does a large adsorbed molecule, far too high. The methods' agreement is therefore also counted without it."}, {"for": ["α-cristobalite SiO₂(101) with 4.9 single silanols per nm²", "β-Si₃N₄(0001) with 6.0 NH₂ and 6.0 NH per nm²"], "about": "Plane-wave PAW DFT on slabs in VASP 6.6.1, with no zero-point terms. A learned potential proposed the structures, r²SCAN+rVV10 converged them, and any other method is a single point on those. This sort of step missed our check against measurements. Against 4 measured apparent activation energies, of silanes with silica's OH and of water with Al–CH₃, with zero-point terms added, r²SCAN+rVV10 was off by 0.27 eV on average (31% of their mean size), and too low in 2. On the same structures the error was 0.26 eV (30%) in HSE06-D3(BJ), 0.28 eV (33%) in rev-vdW-DF2, 0.48 eV (56%) in RPBE. Of 5 differences over 0.3 eV between those cases, r²SCAN+rVV10 had the right sign in 3, and was off by 0.45 eV (55%) on average. One reference was measured in supercritical CO₂, and one is our slope through two measured rates. No barrier of a metal precursor, or on a nitride, was checked. As a rough test of energies, one molecule's ligand exchanges in r²SCAN+rVV10 released this share of a whole cycle's measured heat, which includes the film's condensation: 72% for Al₂O₃. These checks, and any counts of repeated searches, are from calculations in our DFT code, another code. On our DFT code's structures for 81 cases, VASP's barriers and energies differed from that code's by a mean 0.016 eV in r²SCAN+rVV10 (1.4% of their mean size), by 0.009 eV or less in HSE06-D3(BJ) and RPBE (under 1%), and by 0.031 eV in rev-vdW-DF2 (3%). In the 38 quickest of 64 cases that were repeated whole, r²SCAN+rVV10's values differed by a median 0.013 eV (1%). But three of those searches ended with another path or site, and had values up to fourfold, or 1.5 eV, apart. RPBE has no dispersion term, so can put a state that dispersion binds, as it does a large adsorbed molecule, far too high. The methods' agreement is therefore also counted without it. A value “on a cluster” is a hybrid's on the slab, corrected to the named method on a cluster that is cut from it, and so isn't independent of that hybrid's."}], "members": [{"member": "Si(100)-(2×1), with one H on each dimer atom", "note": "No saddle was found. Its own record lists a doubt. Its path starts with one bond already parted, for which no saddle was located.", "r²SCAN+rVV10": 0.79, "CCSD(T) on a cluster": 0.74, "HSE06-D3(BJ)": 0.87, "rev-vdW-DF2": 0.7, "RPBE": 0.61, "ωB97M-V on a cluster": 0.79}, {"member": "hydroxylated monoclinic HfO₂(-111), with 2.3 terminal OH and 2.3 bridging OH per nm²", "note": "Its own record lists a doubt.", "r²SCAN+rVV10": 0.8, "HSE06-D3(BJ)": 0.89, "rev-vdW-DF2": 0.7, "RPBE": 0.54}, {"member": "hydroxylated α-Al₂O₃(0001), with 15.3 bridging OH per nm²", "r²SCAN+rVV10": 0.81, "HSE06-D3(BJ)": 0.89, "rev-vdW-DF2": 0.77, "RPBE": 0.84}, {"member": "α-cristobalite SiO₂(101) with 4.9 single silanols per nm²", "r²SCAN+rVV10": 0.87, "CCSD(T) on a cluster": 1.07, "HSE06-D3(BJ)": 0.94, "rev-vdW-DF2": 0.8, "RPBE": 0.99, "ωB97M-V on a cluster": 1.05}, {"member": "β-Si₃N₄(0001) with 6.0 NH₂ and 6.0 NH per nm²", "r²SCAN+rVV10": 1.34, "CCSD(T) on a cluster": 1.56, "HSE06-D3(BJ)": 1.39, "rev-vdW-DF2": 1.28, "RPBE": 1.45, "ωB97M-V on a cluster": 1.56}], "agreement": {"margin": 0.03, "all methods but CCSD(T) on a cluster and RPBE and ωB97M-V on a cluster": {"on_each_member's_sign": {"agree": 5, "disagree": 0}, "on_each_pair's_order": {"agree": 6, "disagree": 0, "too_close_to_tell": 4}}, "all methods": {"on_each_member's_sign": {"agree": 5, "disagree": 0}, "on_each_pair's_order": {"agree": 6, "disagree": 0, "too_close_to_tell": 4}}, "HSE06-D3(BJ) against r²SCAN+rVV10": {"on_each_member's_sign": {"agree": 5, "disagree": 0}, "on_each_pair's_order": {"agree": 7, "disagree": 0, "too_close_to_tell": 3}, "mean_difference": 0.074, "mean_absolute_difference_as_percent_of_the_mean_size": 8.0, "mean_absolute_difference_in_changes_between_members_as_percent_of_their_mean_size": 7.7}, "rev-vdW-DF2 against r²SCAN+rVV10": {"on_each_member's_sign": {"agree": 5, "disagree": 0}, "on_each_pair's_order": {"agree": 6, "disagree": 0, "too_close_to_tell": 4}, "mean_difference": -0.072, "mean_absolute_difference_as_percent_of_the_mean_size": 7.8, "mean_absolute_difference_in_changes_between_members_as_percent_of_their_mean_size": 12.8}, "RPBE against r²SCAN+rVV10": {"on_each_member's_sign": {"agree": 5, "disagree": 0}, "on_each_pair's_order": {"agree": 7, "disagree": 0, "too_close_to_tell": 3}, "mean_difference": -0.036, "mean_absolute_difference_as_percent_of_the_mean_size": 15.2, "mean_absolute_difference_in_changes_between_members_as_percent_of_their_mean_size": 89.7}, "CCSD(T) on a cluster against r²SCAN+rVV10": {"on_each_member's_sign": {"agree": 3, "disagree": 0}, "on_each_pair's_order": {"agree": 3, "disagree": 0}, "mean_difference": 0.123, "mean_absolute_difference_as_percent_of_the_mean_size": 15.7, "mean_absolute_difference_in_changes_between_members_as_percent_of_their_mean_size": 49.1}, "ωB97M-V on a cluster against r²SCAN+rVV10": {"on_each_member's_sign": {"agree": 3, "disagree": 0}, "on_each_pair's_order": {"agree": 3, "disagree": 0}, "mean_difference": 0.133, "mean_absolute_difference_as_percent_of_the_mean_size": 13.3, "mean_absolute_difference_in_changes_between_members_as_percent_of_their_mean_size": 40.0}}}, {"quantity": "the saddle's energy from the gas, in eV", "methods_and_checks": [{"for": ["Si(100)-(2×1), with one H on each dimer atom"], "about": "Plane-wave PAW DFT on slabs in VASP 6.6.1, with no zero-point terms. A learned potential proposed the structures, r²SCAN+rVV10 converged them, and any other method is a single point on those. This sort of step hasn't been checked against measurements. Where 17 of our saddles' energies from the gas were set against experiments, mostly for small molecules on silicon and metals, r²SCAN+rVV10 was off by 0.38 eV on average (70% of their mean size), and too low in 16. On the same structures the error was 0.30 eV (55%) in rev-vdW-DF2, 0.28 eV (51%) in RPBE. These checks, and any counts of repeated searches, are from calculations in our DFT code, another code. On our DFT code's structures for 81 cases, VASP's barriers and energies differed from that code's by a mean 0.016 eV in r²SCAN+rVV10 (1.4% of their mean size), by 0.009 eV or less in HSE06-D3(BJ) and RPBE (under 1%), and by 0.031 eV in rev-vdW-DF2 (3%). In the 38 quickest of 64 cases that were repeated whole, r²SCAN+rVV10's values differed by a median 0.013 eV (1%). But three of those searches ended with another path or site, and had values up to fourfold, or 1.5 eV, apart. RPBE has no dispersion term, so can put a state that dispersion binds, as it does a large adsorbed molecule, far too high. The methods' agreement is therefore also counted without it. A value “on a cluster” is a hybrid's on the slab, corrected to the named method on a cluster that is cut from it, and so isn't independent of that hybrid's."}, {"for": ["hydroxylated monoclinic HfO₂(-111), with 2.3 terminal OH and 2.3 bridging OH per nm²", "hydroxylated α-Al₂O₃(0001), with 15.3 bridging OH per nm²"], "about": "Plane-wave PAW DFT on slabs in VASP 6.6.1, with no zero-point terms. A learned potential proposed the structures, r²SCAN+rVV10 converged them, and any other method is a single point on those. This sort of step missed our check against measurements. Against 4 measured apparent activation energies, of silanes with silica's OH and of water with Al–CH₃, with zero-point terms added, r²SCAN+rVV10 was off by 0.27 eV on average (31% of their mean size), and too low in 2. On the same structures the error was 0.26 eV (30%) in HSE06-D3(BJ), 0.28 eV (33%) in rev-vdW-DF2, 0.48 eV (56%) in RPBE. Of 5 differences over 0.3 eV between those cases, r²SCAN+rVV10 had the right sign in 3, and was off by 0.45 eV (55%) on average. One reference was measured in supercritical CO₂, and one is our slope through two measured rates. No barrier of a metal precursor, or on a nitride, was checked. As a rough test of energies, one molecule's ligand exchanges in r²SCAN+rVV10 released this share of a whole cycle's measured heat, which includes the film's condensation: 72% for Al₂O₃. These checks, and any counts of repeated searches, are from calculations in our DFT code, another code. On our DFT code's structures for 81 cases, VASP's barriers and energies differed from that code's by a mean 0.016 eV in r²SCAN+rVV10 (1.4% of their mean size), by 0.009 eV or less in HSE06-D3(BJ) and RPBE (under 1%), and by 0.031 eV in rev-vdW-DF2 (3%). In the 38 quickest of 64 cases that were repeated whole, r²SCAN+rVV10's values differed by a median 0.013 eV (1%). But three of those searches ended with another path or site, and had values up to fourfold, or 1.5 eV, apart. RPBE has no dispersion term, so can put a state that dispersion binds, as it does a large adsorbed molecule, far too high. The methods' agreement is therefore also counted without it."}, {"for": ["α-cristobalite SiO₂(101) with 4.9 single silanols per nm²", "β-Si₃N₄(0001) with 6.0 NH₂ and 6.0 NH per nm²"], "about": "Plane-wave PAW DFT on slabs in VASP 6.6.1, with no zero-point terms. A learned potential proposed the structures, r²SCAN+rVV10 converged them, and any other method is a single point on those. This sort of step missed our check against measurements. Against 4 measured apparent activation energies, of silanes with silica's OH and of water with Al–CH₃, with zero-point terms added, r²SCAN+rVV10 was off by 0.27 eV on average (31% of their mean size), and too low in 2. On the same structures the error was 0.26 eV (30%) in HSE06-D3(BJ), 0.28 eV (33%) in rev-vdW-DF2, 0.48 eV (56%) in RPBE. Of 5 differences over 0.3 eV between those cases, r²SCAN+rVV10 had the right sign in 3, and was off by 0.45 eV (55%) on average. One reference was measured in supercritical CO₂, and one is our slope through two measured rates. No barrier of a metal precursor, or on a nitride, was checked. As a rough test of energies, one molecule's ligand exchanges in r²SCAN+rVV10 released this share of a whole cycle's measured heat, which includes the film's condensation: 72% for Al₂O₃. These checks, and any counts of repeated searches, are from calculations in our DFT code, another code. On our DFT code's structures for 81 cases, VASP's barriers and energies differed from that code's by a mean 0.016 eV in r²SCAN+rVV10 (1.4% of their mean size), by 0.009 eV or less in HSE06-D3(BJ) and RPBE (under 1%), and by 0.031 eV in rev-vdW-DF2 (3%). In the 38 quickest of 64 cases that were repeated whole, r²SCAN+rVV10's values differed by a median 0.013 eV (1%). But three of those searches ended with another path or site, and had values up to fourfold, or 1.5 eV, apart. RPBE has no dispersion term, so can put a state that dispersion binds, as it does a large adsorbed molecule, far too high. The methods' agreement is therefore also counted without it. A value “on a cluster” is a hybrid's on the slab, corrected to the named method on a cluster that is cut from it, and so isn't independent of that hybrid's."}], "members": [{"member": "Si(100)-(2×1), with one H on each dimer atom", "note": "The path rises with no saddle."}, {"member": "hydroxylated monoclinic HfO₂(-111), with 2.3 terminal OH and 2.3 bridging OH per nm²", "note": "Its own record lists a doubt.", "r²SCAN+rVV10": -1.23, "HSE06-D3(BJ)": -1.22, "rev-vdW-DF2": -1.18, "RPBE": -0.69}, {"member": "hydroxylated α-Al₂O₃(0001), with 15.3 bridging OH per nm²", "r²SCAN+rVV10": -0.85, "HSE06-D3(BJ)": -0.85, "rev-vdW-DF2": -0.85, "RPBE": -0.18}, {"member": "α-cristobalite SiO₂(101) with 4.9 single silanols per nm²", "r²SCAN+rVV10": -0.04, "CCSD(T) on a cluster": 0.25, "HSE06-D3(BJ)": -0.02, "rev-vdW-DF2": -0.07, "RPBE": 0.49, "ωB97M-V on a cluster": 0.18}, {"member": "β-Si₃N₄(0001) with 6.0 NH₂ and 6.0 NH per nm²", "r²SCAN+rVV10": -0.39, "CCSD(T) on a cluster": -0.08, "HSE06-D3(BJ)": -0.43, "rev-vdW-DF2": -0.39, "RPBE": 0.18, "ωB97M-V on a cluster": -0.11}], "agreement": {"margin": 0.03, "all methods but RPBE and CCSD(T) on a cluster and ωB97M-V on a cluster": {"on_each_member's_sign": {"agree": 3, "disagree": 0, "too_close_to_tell": 1}, "on_each_pair's_order": {"agree": 6, "disagree": 0}}, "all methods": {"on_each_member's_sign": {"agree": 2, "disagree": 2}, "on_each_pair's_order": {"agree": 6, "disagree": 0}}, "HSE06-D3(BJ) against r²SCAN+rVV10": {"on_each_member's_sign": {"agree": 3, "disagree": 0, "too_close_to_tell": 1}, "on_each_pair's_order": {"agree": 6, "disagree": 0}, "mean_difference": -0.0025, "mean_absolute_difference_as_percent_of_the_mean_size": 2.8, "mean_absolute_difference_in_changes_between_members_as_percent_of_their_mean_size": 4.7}, "rev-vdW-DF2 against r²SCAN+rVV10": {"on_each_member's_sign": {"agree": 4, "disagree": 0}, "on_each_pair's_order": {"agree": 6, "disagree": 0}, "mean_difference": 0.005, "mean_absolute_difference_as_percent_of_the_mean_size": 3.2, "mean_absolute_difference_in_changes_between_members_as_percent_of_their_mean_size": 6.0}, "RPBE against r²SCAN+rVV10": {"on_each_member's_sign": {"agree": 2, "disagree": 2}, "on_each_pair's_order": {"agree": 6, "disagree": 0}, "mean_difference": 0.578, "mean_absolute_difference_as_percent_of_the_mean_size": 92.0, "mean_absolute_difference_in_changes_between_members_as_percent_of_their_mean_size": 11.2}, "CCSD(T) on a cluster against r²SCAN+rVV10": {"on_each_member's_sign": {"agree": 1, "disagree": 1}, "on_each_pair's_order": {"agree": 1, "disagree": 0}, "mean_difference": 0.3, "mean_absolute_difference_as_percent_of_the_mean_size": 139.5, "mean_absolute_difference_in_changes_between_members_as_percent_of_their_mean_size": 5.7}, "ωB97M-V on a cluster against r²SCAN+rVV10": {"on_each_member's_sign": {"agree": 1, "disagree": 1}, "on_each_pair's_order": {"agree": 1, "disagree": 0}, "mean_difference": 0.25, "mean_absolute_difference_as_percent_of_the_mean_size": 116.3, "mean_absolute_difference_in_changes_between_members_as_percent_of_their_mean_size": 17.1}}}, {"quantity": "the adsorption energy, in eV", "methods_and_checks": [{"for": ["Si(100)-(2×1), with one H on each dimer atom"], "about": "Plane-wave PAW DFT on slabs in VASP 6.6.1, with no zero-point terms. A learned potential proposed the structures, r²SCAN+rVV10 converged them, and any other method is a single point on those. This sort of step hasn't been checked against measurements. Where 17 of our saddles' energies from the gas were set against experiments, mostly for small molecules on silicon and metals, r²SCAN+rVV10 was off by 0.38 eV on average (70% of their mean size), and too low in 16. On the same structures the error was 0.30 eV (55%) in rev-vdW-DF2, 0.28 eV (51%) in RPBE. These checks, and any counts of repeated searches, are from calculations in our DFT code, another code. On our DFT code's structures for 81 cases, VASP's barriers and energies differed from that code's by a mean 0.016 eV in r²SCAN+rVV10 (1.4% of their mean size), by 0.009 eV or less in HSE06-D3(BJ) and RPBE (under 1%), and by 0.031 eV in rev-vdW-DF2 (3%). In the 38 quickest of 64 cases that were repeated whole, r²SCAN+rVV10's values differed by a median 0.013 eV (1%). But three of those searches ended with another path or site, and had values up to fourfold, or 1.5 eV, apart. RPBE has no dispersion term, so can put a state that dispersion binds, as it does a large adsorbed molecule, far too high. The methods' agreement is therefore also counted without it. A value “on a cluster” is a hybrid's on the slab, corrected to the named method on a cluster that is cut from it, and so isn't independent of that hybrid's."}, {"for": ["hydroxylated monoclinic HfO₂(-111), with 2.3 terminal OH and 2.3 bridging OH per nm²", "hydroxylated α-Al₂O₃(0001), with 15.3 bridging OH per nm²"], "about": "Plane-wave PAW DFT on slabs in VASP 6.6.1, with no zero-point terms. A learned potential proposed the structures, r²SCAN+rVV10 converged them, and any other method is a single point on those. This sort of step missed our check against measurements. Against 4 measured apparent activation energies, of silanes with silica's OH and of water with Al–CH₃, with zero-point terms added, r²SCAN+rVV10 was off by 0.27 eV on average (31% of their mean size), and too low in 2. On the same structures the error was 0.26 eV (30%) in HSE06-D3(BJ), 0.28 eV (33%) in rev-vdW-DF2, 0.48 eV (56%) in RPBE. Of 5 differences over 0.3 eV between those cases, r²SCAN+rVV10 had the right sign in 3, and was off by 0.45 eV (55%) on average. One reference was measured in supercritical CO₂, and one is our slope through two measured rates. No barrier of a metal precursor, or on a nitride, was checked. As a rough test of energies, one molecule's ligand exchanges in r²SCAN+rVV10 released this share of a whole cycle's measured heat, which includes the film's condensation: 72% for Al₂O₃. These checks, and any counts of repeated searches, are from calculations in our DFT code, another code. On our DFT code's structures for 81 cases, VASP's barriers and energies differed from that code's by a mean 0.016 eV in r²SCAN+rVV10 (1.4% of their mean size), by 0.009 eV or less in HSE06-D3(BJ) and RPBE (under 1%), and by 0.031 eV in rev-vdW-DF2 (3%). In the 38 quickest of 64 cases that were repeated whole, r²SCAN+rVV10's values differed by a median 0.013 eV (1%). But three of those searches ended with another path or site, and had values up to fourfold, or 1.5 eV, apart. RPBE has no dispersion term, so can put a state that dispersion binds, as it does a large adsorbed molecule, far too high. The methods' agreement is therefore also counted without it."}, {"for": ["α-cristobalite SiO₂(101) with 4.9 single silanols per nm²", "β-Si₃N₄(0001) with 6.0 NH₂ and 6.0 NH per nm²"], "about": "Plane-wave PAW DFT on slabs in VASP 6.6.1, with no zero-point terms. A learned potential proposed the structures, r²SCAN+rVV10 converged them, and any other method is a single point on those. This sort of step missed our check against measurements. Against 4 measured apparent activation energies, of silanes with silica's OH and of water with Al–CH₃, with zero-point terms added, r²SCAN+rVV10 was off by 0.27 eV on average (31% of their mean size), and too low in 2. On the same structures the error was 0.26 eV (30%) in HSE06-D3(BJ), 0.28 eV (33%) in rev-vdW-DF2, 0.48 eV (56%) in RPBE. Of 5 differences over 0.3 eV between those cases, r²SCAN+rVV10 had the right sign in 3, and was off by 0.45 eV (55%) on average. One reference was measured in supercritical CO₂, and one is our slope through two measured rates. No barrier of a metal precursor, or on a nitride, was checked. As a rough test of energies, one molecule's ligand exchanges in r²SCAN+rVV10 released this share of a whole cycle's measured heat, which includes the film's condensation: 72% for Al₂O₃. These checks, and any counts of repeated searches, are from calculations in our DFT code, another code. On our DFT code's structures for 81 cases, VASP's barriers and energies differed from that code's by a mean 0.016 eV in r²SCAN+rVV10 (1.4% of their mean size), by 0.009 eV or less in HSE06-D3(BJ) and RPBE (under 1%), and by 0.031 eV in rev-vdW-DF2 (3%). In the 38 quickest of 64 cases that were repeated whole, r²SCAN+rVV10's values differed by a median 0.013 eV (1%). But three of those searches ended with another path or site, and had values up to fourfold, or 1.5 eV, apart. RPBE has no dispersion term, so can put a state that dispersion binds, as it does a large adsorbed molecule, far too high. The methods' agreement is therefore also counted without it. A value “on a cluster” is a hybrid's on the slab, corrected to the named method on a cluster that is cut from it, and so isn't independent of that hybrid's."}], "members": [{"member": "Si(100)-(2×1), with one H on each dimer atom", "note": "Its own record lists a doubt. Its path starts with one bond already parted, for which no saddle was located.", "r²SCAN+rVV10": -0.83, "CCSD(T) on a cluster": -0.63, "HSE06-D3(BJ)": -0.92, "rev-vdW-DF2": -0.81, "RPBE": -0.46, "ωB97M-V on a cluster": -0.7}, {"member": "hydroxylated monoclinic HfO₂(-111), with 2.3 terminal OH and 2.3 bridging OH per nm²", "note": "Its own record lists a doubt.", "r²SCAN+rVV10": -2.03, "HSE06-D3(BJ)": -2.11, "rev-vdW-DF2": -1.88, "RPBE": -1.22}, {"member": "hydroxylated α-Al₂O₃(0001), with 15.3 bridging OH per nm²", "r²SCAN+rVV10": -1.66, "HSE06-D3(BJ)": -1.73, "rev-vdW-DF2": -1.62, "RPBE": -1.02}, {"member": "α-cristobalite SiO₂(101) with 4.9 single silanols per nm²", "r²SCAN+rVV10": -0.9, "CCSD(T) on a cluster": -0.82, "HSE06-D3(BJ)": -0.96, "rev-vdW-DF2": -0.87, "RPBE": -0.5, "ωB97M-V on a cluster": -0.86}, {"member": "β-Si₃N₄(0001) with 6.0 NH₂ and 6.0 NH per nm²", "r²SCAN+rVV10": -1.73, "CCSD(T) on a cluster": -1.64, "HSE06-D3(BJ)": -1.82, "rev-vdW-DF2": -1.67, "RPBE": -1.27, "ωB97M-V on a cluster": -1.67}], "agreement": {"margin": 0.03, "all methods but CCSD(T) on a cluster and RPBE and ωB97M-V on a cluster": {"on_each_member's_sign": {"agree": 5, "disagree": 0}, "on_each_pair's_order": {"agree": 10, "disagree": 0}}, "all methods": {"on_each_member's_sign": {"agree": 5, "disagree": 0}, "on_each_pair's_order": {"agree": 9, "disagree": 1}}, "HSE06-D3(BJ) against r²SCAN+rVV10": {"on_each_member's_sign": {"agree": 5, "disagree": 0}, "on_each_pair's_order": {"agree": 10, "disagree": 0}, "mean_difference": -0.078, "mean_absolute_difference_as_percent_of_the_mean_size": 5.5, "mean_absolute_difference_in_changes_between_members_as_percent_of_their_mean_size": 2.5}, "rev-vdW-DF2 against r²SCAN+rVV10": {"on_each_member's_sign": {"agree": 5, "disagree": 0}, "on_each_pair's_order": {"agree": 10, "disagree": 0}, "mean_difference": 0.06, "mean_absolute_difference_as_percent_of_the_mean_size": 4.2, "mean_absolute_difference_in_changes_between_members_as_percent_of_their_mean_size": 9.0}, "RPBE against r²SCAN+rVV10": {"on_each_member's_sign": {"agree": 5, "disagree": 0}, "on_each_pair's_order": {"agree": 9, "disagree": 1}, "mean_difference": 0.536, "mean_absolute_difference_as_percent_of_the_mean_size": 37.5, "mean_absolute_difference_in_changes_between_members_as_percent_of_their_mean_size": 34.7}, "CCSD(T) on a cluster against r²SCAN+rVV10": {"on_each_member's_sign": {"agree": 3, "disagree": 0}, "on_each_pair's_order": {"agree": 3, "disagree": 0}, "mean_difference": 0.123, "mean_absolute_difference_as_percent_of_the_mean_size": 10.7, "mean_absolute_difference_in_changes_between_members_as_percent_of_their_mean_size": 13.3}, "ωB97M-V on a cluster against r²SCAN+rVV10": {"on_each_member's_sign": {"agree": 3, "disagree": 0}, "on_each_pair's_order": {"agree": 3, "disagree": 0}, "mean_difference": 0.0767, "mean_absolute_difference_as_percent_of_the_mean_size": 6.6, "mean_absolute_difference_in_changes_between_members_as_percent_of_their_mean_size": 10.0}}}, {"quantity": "the reaction energy, in eV", "methods_and_checks": [{"for": ["Si(100)-(2×1), with one H on each dimer atom"], "about": "Plane-wave PAW DFT on slabs in VASP 6.6.1, with no zero-point terms. A learned potential proposed the structures, r²SCAN+rVV10 converged them, and any other method is a single point on those. This sort of step hasn't been checked against measurements. Where 17 of our saddles' energies from the gas were set against experiments, mostly for small molecules on silicon and metals, r²SCAN+rVV10 was off by 0.38 eV on average (70% of their mean size), and too low in 16. On the same structures the error was 0.30 eV (55%) in rev-vdW-DF2, 0.28 eV (51%) in RPBE. These checks, and any counts of repeated searches, are from calculations in our DFT code, another code. On our DFT code's structures for 81 cases, VASP's barriers and energies differed from that code's by a mean 0.016 eV in r²SCAN+rVV10 (1.4% of their mean size), by 0.009 eV or less in HSE06-D3(BJ) and RPBE (under 1%), and by 0.031 eV in rev-vdW-DF2 (3%). In the 38 quickest of 64 cases that were repeated whole, r²SCAN+rVV10's values differed by a median 0.013 eV (1%). But three of those searches ended with another path or site, and had values up to fourfold, or 1.5 eV, apart. RPBE has no dispersion term, so can put a state that dispersion binds, as it does a large adsorbed molecule, far too high. The methods' agreement is therefore also counted without it. A value “on a cluster” is a hybrid's on the slab, corrected to the named method on a cluster that is cut from it, and so isn't independent of that hybrid's."}, {"for": ["hydroxylated monoclinic HfO₂(-111), with 2.3 terminal OH and 2.3 bridging OH per nm²", "hydroxylated α-Al₂O₃(0001), with 15.3 bridging OH per nm²"], "about": "Plane-wave PAW DFT on slabs in VASP 6.6.1, with no zero-point terms. A learned potential proposed the structures, r²SCAN+rVV10 converged them, and any other method is a single point on those. This sort of step missed our check against measurements. Against 4 measured apparent activation energies, of silanes with silica's OH and of water with Al–CH₃, with zero-point terms added, r²SCAN+rVV10 was off by 0.27 eV on average (31% of their mean size), and too low in 2. On the same structures the error was 0.26 eV (30%) in HSE06-D3(BJ), 0.28 eV (33%) in rev-vdW-DF2, 0.48 eV (56%) in RPBE. Of 5 differences over 0.3 eV between those cases, r²SCAN+rVV10 had the right sign in 3, and was off by 0.45 eV (55%) on average. One reference was measured in supercritical CO₂, and one is our slope through two measured rates. No barrier of a metal precursor, or on a nitride, was checked. As a rough test of energies, one molecule's ligand exchanges in r²SCAN+rVV10 released this share of a whole cycle's measured heat, which includes the film's condensation: 72% for Al₂O₃. These checks, and any counts of repeated searches, are from calculations in our DFT code, another code. On our DFT code's structures for 81 cases, VASP's barriers and energies differed from that code's by a mean 0.016 eV in r²SCAN+rVV10 (1.4% of their mean size), by 0.009 eV or less in HSE06-D3(BJ) and RPBE (under 1%), and by 0.031 eV in rev-vdW-DF2 (3%). In the 38 quickest of 64 cases that were repeated whole, r²SCAN+rVV10's values differed by a median 0.013 eV (1%). But three of those searches ended with another path or site, and had values up to fourfold, or 1.5 eV, apart. RPBE has no dispersion term, so can put a state that dispersion binds, as it does a large adsorbed molecule, far too high. The methods' agreement is therefore also counted without it."}, {"for": ["α-cristobalite SiO₂(101) with 4.9 single silanols per nm²", "β-Si₃N₄(0001) with 6.0 NH₂ and 6.0 NH per nm²"], "about": "Plane-wave PAW DFT on slabs in VASP 6.6.1, with no zero-point terms. A learned potential proposed the structures, r²SCAN+rVV10 converged them, and any other method is a single point on those. This sort of step missed our check against measurements. Against 4 measured apparent activation energies, of silanes with silica's OH and of water with Al–CH₃, with zero-point terms added, r²SCAN+rVV10 was off by 0.27 eV on average (31% of their mean size), and too low in 2. On the same structures the error was 0.26 eV (30%) in HSE06-D3(BJ), 0.28 eV (33%) in rev-vdW-DF2, 0.48 eV (56%) in RPBE. Of 5 differences over 0.3 eV between those cases, r²SCAN+rVV10 had the right sign in 3, and was off by 0.45 eV (55%) on average. One reference was measured in supercritical CO₂, and one is our slope through two measured rates. No barrier of a metal precursor, or on a nitride, was checked. As a rough test of energies, one molecule's ligand exchanges in r²SCAN+rVV10 released this share of a whole cycle's measured heat, which includes the film's condensation: 72% for Al₂O₃. These checks, and any counts of repeated searches, are from calculations in our DFT code, another code. On our DFT code's structures for 81 cases, VASP's barriers and energies differed from that code's by a mean 0.016 eV in r²SCAN+rVV10 (1.4% of their mean size), by 0.009 eV or less in HSE06-D3(BJ) and RPBE (under 1%), and by 0.031 eV in rev-vdW-DF2 (3%). In the 38 quickest of 64 cases that were repeated whole, r²SCAN+rVV10's values differed by a median 0.013 eV (1%). But three of those searches ended with another path or site, and had values up to fourfold, or 1.5 eV, apart. RPBE has no dispersion term, so can put a state that dispersion binds, as it does a large adsorbed molecule, far too high. The methods' agreement is therefore also counted without it. A value “on a cluster” is a hybrid's on the slab, corrected to the named method on a cluster that is cut from it, and so isn't independent of that hybrid's."}], "members": [{"member": "Si(100)-(2×1), with one H on each dimer atom", "note": "Its own record lists a doubt.", "r²SCAN+rVV10": -0.11, "HSE06-D3(BJ)": -0.15, "rev-vdW-DF2": -0.22, "RPBE": 0.05}, {"member": "hydroxylated monoclinic HfO₂(-111), with 2.3 terminal OH and 2.3 bridging OH per nm²", "note": "Its own record lists a doubt.", "r²SCAN+rVV10": -2.21, "HSE06-D3(BJ)": -2.23, "rev-vdW-DF2": -2.19, "RPBE": -1.76}, {"member": "hydroxylated α-Al₂O₃(0001), with 15.3 bridging OH per nm²", "r²SCAN+rVV10": -1.43, "HSE06-D3(BJ)": -1.38, "rev-vdW-DF2": -1.45, "RPBE": -1.05}, {"member": "α-cristobalite SiO₂(101) with 4.9 single silanols per nm²", "r²SCAN+rVV10": -1.35, "CCSD(T) on a cluster": -1.32, "HSE06-D3(BJ)": -1.3, "rev-vdW-DF2": -1.36, "RPBE": -1.1, "ωB97M-V on a cluster": -1.32}, {"member": "β-Si₃N₄(0001) with 6.0 NH₂ and 6.0 NH per nm²", "note": "In RPBE another of its products lies lower.", "r²SCAN+rVV10": -1.57, "HSE06-D3(BJ)": -1.62, "rev-vdW-DF2": -1.64, "RPBE": -1.17}], "agreement": {"margin": 0.03, "all methods but RPBE and CCSD(T) on a cluster and ωB97M-V on a cluster": {"on_each_member's_sign": {"agree": 5, "disagree": 0}, "on_each_pair's_order": {"agree": 10, "disagree": 0}}, "all methods": {"on_each_member's_sign": {"agree": 4, "disagree": 1}, "on_each_pair's_order": {"agree": 9, "disagree": 1}}, "HSE06-D3(BJ) against r²SCAN+rVV10": {"on_each_member's_sign": {"agree": 5, "disagree": 0}, "on_each_pair's_order": {"agree": 10, "disagree": 0}, "mean_difference": -0.002, "mean_absolute_difference_as_percent_of_the_mean_size": 3.1, "mean_absolute_difference_in_changes_between_members_as_percent_of_their_mean_size": 6.6}, "rev-vdW-DF2 against r²SCAN+rVV10": {"on_each_member's_sign": {"agree": 5, "disagree": 0}, "on_each_pair's_order": {"agree": 10, "disagree": 0}, "mean_difference": -0.038, "mean_absolute_difference_as_percent_of_the_mean_size": 3.4, "mean_absolute_difference_in_changes_between_members_as_percent_of_their_mean_size": 7.2}, "RPBE against r²SCAN+rVV10": {"on_each_member's_sign": {"agree": 4, "disagree": 1}, "on_each_pair's_order": {"agree": 9, "disagree": 1}, "mean_difference": 0.328, "mean_absolute_difference_as_percent_of_the_mean_size": 24.6, "mean_absolute_difference_in_changes_between_members_as_percent_of_their_mean_size": 16.5}}}]}